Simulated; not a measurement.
{"property": "capture of carriers at a defect's level", "host": "silicon", "formula": "Si", "space_group": "Fd-3m", "defect": "Zn on a site of Si next to an interstitial O", "symbol": "Zn_Si–O_i", "level": "(0/-1)", "method": "Every value is calculated by DFT, and not measured, in our plane-wave PAW DFT code. Each is under its method's name: the screened hybrid HSE06; DD-r²SCAN, which is r²SCAN with a share of 1/ε∞ = 0.089 of unscreened exact exchange; the middle-range hybrid HISS; or plain r²SCAN, whose gap is too narrow. The cell has 216 sites, on r²SCAN's lattice, with a shifted 2×2×2 k-mesh and smooth cutoffs centred on 510 eV (HSE06 and HISS) and 540 eV (DD-r²SCAN and r²SCAN). Each charge's start came from a search of many sites, shapes and spins in r²SCAN and HSE06, on an earlier build. HSE06 relaxed those starts. To find two states that a downhill path joins, one charge's structure is then given the other charge and relaxed. Each method relaxed both states at those spins, and followed each along the line through the minima, with closed shells kept unpolarised. Lower electronic states were searched for at both minima's structures, and not at the other points. The points take a looser SCF tolerance than the default, which moved a test's energy by under 0.2 meV. Where the carrier leaves its orbital on the defect, the difference of the two curves is extended as a straight line. Levels have Kumagai and Oba's correction (Phys. Rev. B 89, 195205), and count from that method's own band edges. Cross-sections follow Alkauskas, Yan and Van de Walle (Phys. Rev. B 90, 075202), on each method's anharmonic curves. All take HSE06's electron–phonon coupling with the bands within 26 meV of the edge, uncorrected for the cell's charge, and a point charge's Sommerfeld factor at HSE06's harmonic mean mass. That analysis is by our own code. There is no spin–orbit coupling, dispersion term, vibrational entropy or narrowing of the gap by vibrations.", "lab_check": {"result": "This kind missed most of the marks that were set before it was compared with measurements. Only its levels passed. The figures are HSE06's, mostly for Si, Ge and GaN, and no gate oxide or silicon nitride was checked.", "levels": "Passed in HSE06 and DD-r²SCAN, and missed in the other two. 55 of 57 were found, and missed by 0.13 eV on average (10% of the gap), and by up to 0.67. DD-r²SCAN's missed by 0.13, HISS's by 0.18 and r²SCAN's by 0.28. Differences within a host missed by 0.14 eV, which is 90% of their mean size, though those over 0.2 eV had the right sign in 93% of pairs. The only three in oxides (Ga₂O₃ and ZnO) were all about 0.4 eV too shallow (34 to 71% of their depth). HSE06's gaps of GaN and AlN are 8% too narrow, and the other hybrids' 5 to 16% too wide. Oxides' gaps may be further off.", "relaxation_energies": "Missed. 20 were too large by 0.17 eV on average (53% of the measured mean), as an offset and not a factor, and the other hybrids' were larger still. In GaN about 0.07 eV of that comes from how the measured ones are defined. Changes within a host were good to 28%, and those over 0.1 eV had the right sign in 96% of pairs. Ten phonon energies were 37% too low, largely as they leave out the ions beyond the cell.", "light": "Missed. All 16 energies were too low, by 0.45 eV on average (17%; DD-r²SCAN's missed by 12% and HISS's by 11%) and by up to 1.3 in ZnO, though changes over 0.2 eV within a host all had the right sign. Ten widths in GaN were within 11% on average, but their order was unreliable.", "cross_sections": "Missed badly. 30 of 44 got a value. The 16 that release under three times their relaxation energy were off by a median factor of 10, and by up to 10⁵. The other 14 were off by a median factor of about 6,000, and by up to 10¹⁰ or more, nearly all too low, as were all 7 at attractive centres.", "barriers": "Missed. The cross-sections' own had a value for only 11, which missed by 0.02 eV on average, or as much as their size. Of the 16 classical barriers on the curves, 8 were under 0.1 eV, and the rest were 0.12 to 2.3 eV. So a high barrier or a small cross-section here doesn't show that the real capture is slow."}, "known_error": "A random sample, of 69 levels of 25 defects, was repeated in HSE06 in a cell about twice as large, at one k-point. In gaps over 2 eV the levels moved by 0.3% of the gap on average, the relaxation energies by 1.5% of their mean and the barriers by 5% of theirs. In narrower gaps those were 1.3%, 7% and 27%, the last mostly in a few cases. Cross-sections typically moved under twofold, but at worst by over 10⁵ (in Ge). By the later, fuller set of those repeats, about one in nine distances between the minima, and one in seven Huang–Rhys factors, moved by 10% or more. Searching 26 crossings in all coordinates changed their barriers by about 20% of their mean, and lowered 5 by over 0.1 eV. In a small cell, VASP's HSE06 repeated 172 sums of the two relaxation energies to 0.3% of their mean in the wider gaps, and to 0.5% in the narrower. In one more it ended in another electronic state, and was 55% higher. A barrier that rests on an extended curve is rough. Searching 61 defects again, with three times the random moves, found a lower state at 7 of their 183 stable charges (4%).", "definitions": "Q is the mass-weighted distance along the straight line from the higher charge's minimum (x = 0) to the lower's (x = 1). A charge's relaxation energy is its energy at the other's structure above its own minimum. Its phonon energy is from the cell's curvature along Q about that minimum, and its Huang–Rhys factor counts the phonons in its relaxation. A barrier on the curves is the least classical energy at which the two states meet, with the carrier at its band's edge. Tunnelling or a crossing off the line can make a real activation energy far lower, and a repulsive centre's field adds to it. Marcus's is (released − λ)²/4λ, for the mean relaxation energy λ, where the two are within twofold. A capture is inverted if it releases more than the final charge's relaxation energy. Light's energies are vertical ones, between the level and that band's edge. They're given where they lie in the gap and both charges keep the carrier on the defect, and don't show that it glows. A width is at half height, for a Gaussian. It takes one vibration along the line for all those in the cell, and so is narrower than they would give wherever soft and stiff ones both take part. A cross-section is for direct capture by many phonons alone, into one final structure, and is the coefficient over √(3kT/m), with the density-of-states mass. It leaves out capture through excited or hydrogen-like states, other vibrations, Auger capture and light, so a real one can be far larger. The carrier is taken to be in its band, though many oxides trap holes by themselves. A host's atom between the sites, with an empty site beside it, has sometimes just swung aside by about 1 Å, with its bonds whole. A small v is a vacancy.", "notes_with_values_in_HSE06_unless_they_name_another_method": ["Some of these results are doubtful; see the notes after them."], "band_gap_eV": {"HSE06": 1.14, "DD-r²SCAN": 1.15, "HISS": 1.42, "r²SCAN": 0.77}, "level_above_valence_band_eV": {"HSE06": 0.73, "DD-r²SCAN": 0.63, "HISS": 0.85, "r²SCAN": 0.44}, "distance_between_the_minima_u½Å": {"HSE06": 4.14, "DD-r²SCAN": 3.73, "HISS": 4.03, "r²SCAN": 3.5}, "longest_move_of_an_atom_Å": {"HSE06": 0.32, "DD-r²SCAN": 0.3, "HISS": 0.34, "r²SCAN": 0.29}, "states": [{"charge": 0, "net_spin_μB": 0, "structure_in_HSE06": "One Zn lies 0.39 Å from a 4-fold site of Si, with 4 Si at 2.31 to 2.63 Å and 1 O at 2.54 Å. One O lies between the sites, with 2 Si at 1.64 to 1.67 Å. Those two atoms are 2.54 Å apart. Of the host's other atoms, these have drawn apart: Si–Si from 2.36 to 3.16 Å.", "relaxation_energy_eV": {"HSE06": 0.32, "DD-r²SCAN": 0.28, "HISS": 0.38, "r²SCAN": 0.22}, "phonon_energy_meV": {"HSE06": 13, "DD-r²SCAN": 13, "HISS": 14, "r²SCAN": 13}, "Huang_Rhys_factor": {"HSE06": 25.0, "DD-r²SCAN": 21.0, "HISS": 26.0, "r²SCAN": 17.0}}, {"charge": -1, "net_spin_μB": 1, "structure_in_HSE06": "One Zn lies on a 4-fold site of Si, with 4 Si at 2.34 to 2.48 Å and 1 O at 2.90 Å. One O lies between the sites, with 2 Si at 1.62 Å. Those two atoms are 2.90 Å apart. Of the host's other atoms, these have drawn apart: Si–Si from 2.36 to 3.20 Å.", "relaxation_energy_eV": {"HSE06": 0.36, "DD-r²SCAN": 0.33, "HISS": 0.41, "r²SCAN": 0.28}, "phonon_energy_meV": {"HSE06": 15, "DD-r²SCAN": 16, "HISS": 16, "r²SCAN": 16}, "Huang_Rhys_factor": {"HSE06": 23.0, "DD-r²SCAN": 21.0, "HISS": 25.0, "r²SCAN": 18.0}}], "electron_capture": {"reaction": "Zn_Si–O_i(0) + e⁻ → Zn_Si–O_i(-1)", "centre": "neutral", "energy_released_eV": {"HSE06": 0.42, "DD-r²SCAN": 0.51, "HISS": 0.57, "r²SCAN": 0.33}, "barrier_rests_on_an_extended_curve_in": "HSE06, DD-r²SCAN, HISS and r²SCAN", "barrier_on_the_curves_eV": {"HSE06": 0.0, "DD-r²SCAN": 0.04, "HISS": 0.02, "r²SCAN": 0.0}, "Marcus's_barrier_eV": {"HSE06": 0.0, "DD-r²SCAN": 0.04, "HISS": 0.02, "r²SCAN": 0.01}, "emitted_light_eV": {"HSE06": 0.06, "DD-r²SCAN": 0.18, "HISS": 0.16}, "its_width_at_0_K_eV": {"DD-r²SCAN": 0.13}, "absorbed_light_that_frees_the_carrier_eV": {"HSE06": 0.74, "DD-r²SCAN": 0.79, "HISS": 0.95, "r²SCAN": 0.55}, "direct_multiphonon_cross_section_at_300_K_cm²": {"HSE06": 2.1e-14, "DD-r²SCAN": 7.1e-15, "HISS": 1.1e-14, "r²SCAN": 1.6e-14}, "its_range_among_the_hybrids_in_decades": 0.5, "in_HSE06": {"coupling_eV_per_u½Å": 0.013, "coupling_taken_at": "Zn_Si–O_i(-1)", "Sommerfeld_factor_at_300_K": 1.0, "coefficient_at_300_K_cm³_per_s": 4.4e-07, "cross_section_cm²": {"150 K": 3.5e-14, "450 K": 1.5e-14}, "its_activation_energy_near_300_K_eV": -0.02}}, "hole_capture": {"reaction": "Zn_Si–O_i(-1) + h⁺ → Zn_Si–O_i(0)", "centre": "attractive", "energy_released_eV": {"HSE06": 0.73, "DD-r²SCAN": 0.63, "HISS": 0.85, "r²SCAN": 0.44}, "barrier_rests_on_an_extended_curve_in": "HSE06, DD-r²SCAN, HISS and r²SCAN", "barrier_on_the_curves_eV": {"HSE06": "0.2 to 0.4, by where the extension begins", "DD-r²SCAN": "0.2 to 0.4, by where the extension begins", "HISS": "0.2 to 0.4, by where the extension begins", "r²SCAN": "0.1 to over 2.5, by where the extension begins"}, "Marcus's_barrier_eV": {"HSE06": 0.11, "DD-r²SCAN": 0.09, "HISS": 0.13, "r²SCAN": 0.04}, "emitted_light_eV": {"HSE06": 0.4, "DD-r²SCAN": 0.36, "HISS": 0.48, "r²SCAN": 0.22}, "its_width_at_0_K_eV": {"HSE06": 0.13, "DD-r²SCAN": 0.12, "HISS": 0.15, "r²SCAN": 0.1}, "absorbed_light_that_frees_the_carrier_eV": {"HSE06": 1.08, "DD-r²SCAN": 0.97, "HISS": 1.27, "r²SCAN": 0.73}, "no_cross_section": "The curves give none."}, "agreement_between_methods": {"the_level_lies": {"in the gap's upper half": "HSE06, DD-r²SCAN, HISS and r²SCAN"}, "the_electron's_capture_is": {"inverted": "HSE06, DD-r²SCAN, HISS and r²SCAN"}, "the_hole's_capture_is": {"inverted": "HSE06, DD-r²SCAN, HISS and r²SCAN"}, "range_of_λ_among_the_hybrids_as_percent_of_its_mean": 26}, "atoms_in_HSE06": {"orbital_that_takes_the_carrier": "By Löwdin's projections at x = 0.5 and one k-point, which can make like atoms differ, it has 30% on Si1 (mostly p), 20% on Si5 (mostly p) and 6% on Si6 (mostly p), and 10% on the half of the atoms that is furthest from the defect.", "bonds_and_near_distances_that_change_most_Å_from_0_to_-1": ["Si1–Zn1 2.633 → 2.479", "Si5–Zn1 2.477 → 2.359", "Si5–Si6 2.479 → 2.362", "Si7–Si6 2.418 → 2.358", "Si2–O1 1.671 → 1.622", "Si7–Si8 2.391 → 2.353"], "columns": "atom | place at x = 0, in Å from the defect's middle | move to x = 1, in Å | moments at x = 0 and 1, in μB", "nearest_atoms": ["O1 | 0.39 -0.85 -0.86 | 0.08 -0.22 -0.22 | 0.00 0.05", "Zn1 | -0.39 0.85 0.86 | 0.27 0.08 0.08 | 0.00 0.15", "Si1 | 1.76 -0.22 -0.22 | -0.10 -0.07 -0.07 | 0.00 0.25", "Si2 | -0.23 -1.95 -1.95 | -0.04 -0.14 -0.14 | 0.00 0.01", "Si3 | -1.45 -0.69 2.22 | 0.07 0.05 -0.09 | 0.00 0.01", "Si4 | -1.45 2.22 -0.69 | 0.07 -0.09 0.05 | 0.00 0.01", "Si5 | 1.54 1.95 1.95 | -0.06 0.21 0.21 | 0.00 0.14", "Si6 | 0.01 3.33 3.33 | 0.00 0.14 0.14 | 0.00 0.06", "Si7 | 1.34 4.76 4.76 | 0.00 0.09 0.09 | 0.00 0.03", "Si8 | -0.01 6.16 6.16 | -0.01 0.05 0.05 | 0.00 0.01"]}, "curves_in_HSE06": {"columns": "x | Q in u½Å | the cell's energy in eV above its own minimum, of Zn_Si–O_i(0) | of Zn_Si–O_i(-1). Brackets mark a point that the curve leaves out, as one charge's electrons are changing their state there or before it, and a dash one that wasn't obtained.", "points": ["-2.13 | -8.82 | 2.668 | –", "-1.70 | -7.04 | 1.467 | –", "-1.22 | -5.08 | 0.659 | (1.140)", "-0.65 | -2.68 | 0.160 | (0.682)", "0.00 | 0.00 | 0.000 | 0.356", "0.25 | 1.04 | 0.021 | 0.222", "0.50 | 2.07 | 0.083 | 0.107", "0.75 | 3.11 | 0.184 | 0.028", "1.00 | 4.14 | 0.324 | 0.000", "1.56 | 6.47 | 0.775 | 0.160", "2.08 | 8.61 | (1.275) | 0.603", "2.64 | 10.95 | – | 1.404", "3.21 | 13.33 | – | 2.616"]}, "host_crystal": {"primitive_cell_Å": ["0.0000 2.7221 -2.7221", "-2.7221 -2.7221 0.0000", "0.0000 2.7221 2.7221"], "supercell_matrix": [[-3, -6, -3], [-3, 0, 3], [-3, 0, -3]], "nearest_image_Å": 16.3, "means_over_directions_in_HSE06": {"optical_permittivity": 11.22, "static_permittivity": 11.2}, "masses_of_one_band_and_valley_in_HSE06": {"electron": {"density_of_states": 0.32, "harmonic_mean": 0.26}, "hole": {"density_of_states": 0.57, "harmonic_mean": 0.22}}}, "notes_on_the_results": {"notes_with_values_in_HSE06_unless_they_name_another_method": ["This Zn_Si–O_i(0) lies 0.22 eV above the lowest that was found at that charge, and so is metastable. The level between the two charges' lowest states is at 0.94 eV from the valence band's edge.", "In r²SCAN the range of the hole's barrier includes an extension from a point at which two orbitals seem to mix, which tends to be too high."]}, "run_times": ["HSE06 relaxation and search for lower electronic states in our DFT code, 4 runs (217 atoms): 42 to 72 s each on one H100.", "HSE06 in our DFT code: both charges' relaxations, the points of both curves, and the searches for lower electronic states (217 atoms): 604 s on one H100.", "HSE06 relaxation of the perfect supercell, and band edges in the primitive cell, in our DFT code (216 atoms): 22 s on one H200.", "HSE06 electron–phonon couplings with the band edges in our DFT code (217 atoms): 599 s on one H100.", "DD-r²SCAN in our DFT code: both charges' relaxations, the points of both curves, and the searches for lower electronic states (217 atoms): 969 s on one H100.", "DD-r²SCAN relaxation of the perfect supercell, and band edges in the primitive cell, in our DFT code (216 atoms): 25 s on one H200.", "HISS in our DFT code: both charges' relaxations, the points of both curves, and the searches for lower electronic states (217 atoms): 614 s on one H100.", "HISS relaxation of the perfect supercell, and band edges in the primitive cell, in our DFT code (216 atoms): 36 s on one H200.", "r²SCAN in our DFT code: both charges' relaxations, the points of both curves, and the searches for lower electronic states (217 atoms): 4,837 s on 32 vCPUs (AMD EPYC 9755).", "r²SCAN relaxation of the perfect supercell, and band edges in the primitive cell, in our DFT code (216 atoms): 52 s on 32 vCPUs (AMD EPYC)."]}